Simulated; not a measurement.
{"formula": "CuInO2", "space_group": "P6_3/mmc", "property": "point defect", "of": {"defect": "Mg on In's site"}, "method": {"name": "r²SCAN supercell at one k-point, searched from several starting structures in PBEsol, relaxed in VASP, given its energies by single points in our DFT code, corrected for its size, and set against HSE06's band edges", "program": "VASP 6.6.1 for the supercells' structures, with our DFT code for their energies, our DFT code for the band edges and the permittivity, and pydefect 0.10.1 for the correction", "known_error": "Twenty-four acceptors' levels were 0.26 eV from measured ones on average, and mostly too deep; formation energies were 0.5 eV off for Schottky and Frenkel pairs, nearly all in halides, and a like calculation of neutral oxygen vacancies was 0.8 eV off. All those tests but the oxygen vacancies' had VASP's energies for the supercells, and not our DFT code's. The cells weren't relaxed again in our DFT code, which would usually change the energies only slightly."}, "notes": ["Charges from +1 to −1 were calculated, in a supercell of 72 atoms whose images lie 9.9 Å apart. There, at one mean-value k-point, away from Γ, VASP relaxed eight defect structures with PBEsol, and then, with r²SCAN, the best at each charge that the defect held. A relaxation stops, often at its first step in the second functional, once it is predicted to gain under 4 meV more in the first or 8 meV in the second, and that gain is counted. One that runs out of steps may have up to 50 meV left. The size correction (after Kumagai and Oba) uses a static permittivity of 6.7 to 9.0 by axis.", "Only the nearest neighbours are listed, so longer bonds may be left out.", "The remaining notes are on the crystal's structure and ground state.", "r²SCAN binds monovalent Cu in oxides too weakly against divalent Cu and the metal, by about 0.1 eV for each Cu atom in our test against measurement. So it makes Cu₂O unstable against CuO and Cu, though the real one is stable.", "r²SCAN puts Cu's and Ag's filled d levels too high, so such a compound's gap is typically 0.8 to 1.5 eV too narrow, and can close."], "caution": "Some of these results are doubtful; see the notes after them.", "values": {"host_band_gap_eV": 1.68, "stable_charges": [0, -1], "further_charges_may_be_stable": true, "transition_levels": [{"charges": "0/-1", "above_valence_band_eV": null, "below_conduction_band_eV": null}], "formation_energy_with_fermi_level_at_valence_band_top_eV": {"0": null, "-1": 1.32}, "formation_energy_with_fermi_level_in_mid_gap_eV": 0.48, "growth_for_these_energies": {"favours_the_defect": "most", "chemical_potentials_from_elements_at_0_K_eV": {"Mg": -4.4, "In": -2.31}, "in_equilibrium_with": ["the phases into which the crystal would decompose, in its place", "elemental Cu", "solid CuO from the Materials Project", "solid In₂O₃ from the Materials Project", "solid MgO from the Materials Project"]}}, "structure": {"cell": {"a": 3.307, "c": 11.545}, "sites": [["Cu", "2c", "1/3", "2/3", 0.25], ["In", "2a", 0, 0, 0], ["O", "4f", "1/3", "2/3", 0.0916]], "relaxed_in": "r²SCAN", "starting_structure": "a calculated one from the Open Quantum Materials Database"}, "ground_state": {"method": "r²SCAN", "program": "our DFT code", "energy_above_hull_meV_per_atom": 21, "magnetic_order": "none"}, "notes_on_the_results": {"notes": ["Aligned by the mean electrostatic potential, HSE06's valence-band top lies 0.79 eV below r²SCAN's, and its conduction-band bottom 0.20 eV above r²SCAN's, whose gap is 0.69 eV with the supercell's settings. Unless it is said below, a deep level stays put while those edges move, so its depth changes by that edge's shift.", "The formation energies and levels are from single points in our DFT code with r²SCAN, at the same k-point, on the structures that VASP relaxed: the perfect cell's and the defect's at a charge of −1. The elements' energies are our DFT code's too, as the chemical potentials are. The structures, the spins, the orbitals that decide which states count and the band masses are VASP's. So are r²SCAN's own gap and band edges above.", "The level (0/−1) isn't settled: at a charge of 0, no state was found that holds its hole, but with a calculated band mass of 3.2 free-electron masses that would be bound too tightly for a hydrogen-like model. It isn't known whether the defect can turn positive.", "At a charge of −1, it has 6 O at 2.13 Å, where In had 6 O at 2.18 Å.", "These energies put the crystal 21 meV per atom above its competing phases of other formulas, which is within the functional's error, so it is taken as level with them, which narrows the chemical potentials' range or fixes them.", "These further numbers aren't settled. With a calculated band mass of 3.2 free-electron masses, a hydrogen-like model would bind the hole at a charge of 0 by roughly 0.67 eV, though it doesn't hold for so tight an orbit.", "These numbers aren't settled, and are only for information. With the Fermi level at the valence-band top, the formation energy came out at 1.07 eV or less at a charge of 0. A bound isn't a run's energy, but that of the next charge with a weakly bound carrier added.", "O₂ is taken as no richer than at 1000 K and 1 bar, and all else is at 0 K. With the Fermi level less than 0.36 eV below the conduction-band bottom its energy is below zero, so it would form until it had pushed the Fermi level back."]}, "run_times": {"this_property": ["Our DFT code, r²SCAN single point (8 atoms, 98 k-points): 5 s on 4 vCPUs (AMD EPYC).", "Our DFT code, HSE06 single point with band energies (8 atoms, 192 k-points, bands at 2 k-points): 37 s on 16 vCPUs (AMD EPYC).", "Our DFT code, r²SCAN single point with band energies (8 atoms, 243 k-points, bands at 4 k-points): 5 s on 4 vCPUs (AMD EPYC).", "Our DFT code, r²SCAN DFPT Γ-point phonons, permittivity and Born charges with their ground state (8 atoms, 300 k-points, further k-points of its own for the field's response): 36 s on 16 vCPUs (AMD EPYC).", "pydefect, finite-size charge corrections, 8 runs: 2 s each on 4 vCPUs (Intel Xeon), summing to 16 s.", "Our DFT code, r²SCAN single point, 2 runs (72 atoms, 1 k-point): 32 s (charged cell) and 38 s on 4 vCPUs (Intel Xeon).", "Its runs, timed or not, include those on the perfect crystal, and any on an element, but not those behind its hull of competing phases."]}}